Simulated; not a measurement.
{"formula": "La2NiFeO6", "space_group": "C2/m", "property": "magnetic moments under pressure", "method": {"name": "r²SCAN+U (U = 2.4 eV on Ni and 2.5 eV on Fe), from cells of slightly less and more volume with the shape and atoms relaxed, at 0 K", "program": "dft", "known_error": "In our tests of r²SCAN on three strongly magnetic metals, the net moment's fall with pressure was within 12% of the measured one in two of them, but three times too small in YFe₂, and in 29 crystals whose d ln m/d ln V was 1 or more, another meta-GGA found no magnetic order in half, and typically differed by a factor of two in the rest."}, "notes": ["The remaining notes are on the crystal's structure and ground state.", "r²SCAN+U can choose the wrong magnetic order, or give one to a crystal that really has none."], "caution": "Some of these results are doubtful; see the notes after them.", "structure": {"cell": {"a": 9.552, "b": 5.466, "c": 5.551, "beta": 125.57}, "sites": [["La", "4i", 0.2505, 0, 0.7562], ["Ni", "2a", 0, 0, 0], ["Fe", "2d", 0, 0.5, 0.5], ["O", "4i", 0.2527, 0, 0.3258], ["O", "8j", 0.0398, 0.2517, 0.7868]], "relaxed_in": "r²SCAN+U (U = 2.4 eV on Ni and 2.5 eV on Fe)", "starting_structure": "a calculated one from the Alexandria database"}, "values": {"log_moment_slope_with_log_volume": 0.09, "hydrostatic_bulk_modulus_GPa": 171}, "ground_state": {"method": "r²SCAN+U", "program": "dft", "energy_above_hull_meV_per_atom": 11, "magnetic_order": "ferromagnetic"}, "notes_on_the_results": {"notes": ["With 2% less and more volume (steps of 0.02 in ln V), and the shape and atoms relaxed, in the same magnetic order, the pressure changes by +3.60 and −3.26 GPa, which is a bulk modulus of 171 GPa. Each 1% of volume changes a by 0.36%, b by 0.33% and c by 0.27%, and the angles too.", "The integral of the spin density's size, which is 0.61 μB per atom, changes by −0.17% when squeezed and by +0.20% when stretched, so d ln m/d ln V is 0.09. The net moment doesn't change.", "Its elastic constants didn't settle whether the structure is mechanically stable, and these results are for it with its symmetry kept.", "The remaining notes are on the crystal's structure and ground state.", "The crystal comes out as a metal with its U, which suits insulators: a U favours moments, and an order of charges or orbitals that would open a gap can be missed."]}, "run_times": {"this_property": ["r²SCAN+U relaxation in a fixed cell, 9 runs (10 atoms, 9×9×9 k-mesh, spin-polarised): from 51 s (3 steps) to 1.8 min (4 steps) on 16 vCPUs (Intel Xeon), summing to 12 min."]}}